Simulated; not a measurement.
{"formula": "MnSiO3", "space_group": "C2/c", "property": "magnetic ground state among collinear orders", "method": {"name": "r²SCAN+U (U = 1.7 eV on Mn)", "program": "dft", "known_error": "On oxides and halides with a U in our tests, it told rightly whether a magnet has a net moment or is an antiferromagnet in 158 of 184, missed measured ordered moments by 0.3 μB on average, and gave an order to 10 of 11 that really have none. Its competing phases and elements may have used one too. Put on one zero, their energies agreed within 0.13 meV per atom in nine of ten, but about one magnetic run in fifty ended in another state."}, "notes": ["The moments are spins alone, and a site's is that within a sphere whose radius is about 0.4 of its atom's shortest bond.", "A label such as Mn1 counts that element's sites, in the structure's order.", "In our tests on oxides of divalent Mn or Ni, the gap in r²SCAN with a U was mostly too narrow, by up to 1.8 eV."], "caution": "Some of these results are doubtful; see the notes after them.", "values": {"magnetic_order": "antiferromagnetic", "kind_of_order_is_decided_in_this_method": true, "net_moment_μB_per_formula_unit": 0.0, "site_moments_μB": {"Mn1": [4.24, -4.24], "Mn2": [4.11, -4.11]}, "list_of_orders": [{"order": "the ground state's order (spins opposed in all of the Mn1–Mn2 pairs at 3.09 Å, all of the Mn1–Mn1 pairs at 3.26 Å and all of the Mn2–Mn2 pairs at 4.81 Å)", "energy_meV_per_magnetic_atom": -10.5}, {"order": "spins opposed in all of the Mn1–Mn2 pairs at 3.09 Å, all of the Mn1–Mn1 pairs at 3.26 Å and half of the Mn2–Mn2 pairs at 4.81 Å", "energy_meV_per_magnetic_atom": -10.1}, {"order": "spins opposed in all of the Mn1–Mn2 pairs at 3.09 Å, all of the Mn1–Mn1 pairs at 3.26 Å and none of the Mn2–Mn2 pairs at 4.81 Å", "energy_meV_per_magnetic_atom": -9.8}, {"order": "parallel spins", "energy_meV_per_magnetic_atom": 0}]}, "structure": {"cell": {"a": 9.917, "b": 9.253, "c": 5.362, "beta": 109.28}, "sites": [["Mn", "4e", 0, 0.1018, 0.25], ["Mn", "4e", 0, 0.742, 0.25], ["Si", "8f", 0.2022, 0.4142, 0.2308], ["O", "8f", 0.1245, 0.0892, 0.661], ["O", "8f", 0.1258, 0.2611, 0.1393], ["O", "8f", 0.1477, 0.4832, 0.4637]], "relaxed_in": "r²SCAN+U (U = 1.7 eV on Mn)", "starting_structure": "a calculated one from the Materials Project"}, "ground_state": {"method": "r²SCAN+U", "program": "dft", "energy_above_hull_meV_per_atom": 5}, "notes_on_the_results": {"notes": ["By their coarse meshes of k-points, the list's energies can be several meV off.", "The crystal lies 5 meV per atom above another structure of this formula, a measured one (COD 1544673) in space group P-1.", "Spins are opposed in all of the Mn1–Mn2 pairs at 3.05 Å and in all of the Mn1–Mn1 pairs at 3.28 Å. The spins form alternating (001) layers, 2.5 Å apart.", "This is the lowest state found from 22 collinear starts. The list's distances and energies, per Mn, are from rougher runs with fewer k-points, on the structure relaxed from parallel spins. With the two compared states relaxed and with the full k-points, this state lies 13.1 meV per Mn below parallel spins. The list leaves out further states, from −9.6 up."]}}